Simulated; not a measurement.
{"formula": "C17H20F2N4O3S", "space_group": "P1", "property": "band gap", "method": {"name": "HSE06, without phonons or spin–orbit coupling, but for the values that name the coupling", "program": "dft", "known_error": "In our tests on crystals of molecules or rare-gas atoms, HSE06's gap was 2 to 4.6 eV narrower than our G₀W₀'s and 3.8 narrower than one measured band gap, though 0.3 above one edge of absorption."}, "notes": ["Coordinates of k are in the reciprocal axes of the conventional cell."], "structure": {"cell": {"a": 5.895, "b": 6.609, "c": 11.601, "alpha": 90.75, "beta": 87.62, "gamma": 66.5}, "sites": [["C", "1a", 0, 0, 0], ["C", "1a", 0.014, 0.6205, 0.1362], ["C", "1a", 0.0721, 0.2619, 0.2635], ["C", "1a", 0.0976, 0.2699, 0.7395], ["C", "1a", 0.123, 0.4075, 0.1954], ["C", "1a", 0.1611, 0.5208, 0.6019], ["C", "1a", 0.1668, 0.14, 0.8471], ["C", "1a", 0.1949, 0.7652, 0.9807], ["C", "1a", 0.2129, 0.4064, 0.703], ["C", "1a", 0.3771, 0.3036, 0.1646], ["C", "1a", 0.3774, 0.9102, 0.8202], ["C", "1a", 0.4303, 0.7782, 0.9293], ["C", "1a", 0.4556, 0.4371, 0.083], ["C", "1a", 0.4893, 0.958, 0.4728], ["C", "1a", 0.8731, 0.3613, 0.5666], ["C", "1a", 0.9247, 0.2473, 0.6677], ["C", "1a", 0.9881, 0.4976, 0.5311], ["H", "1a", 0.0631, 0.088, 0.0636], ["H", "1a", 0.124, 0.6817, 0.9167], ["H", "1a", 0.2308, 0.2288, 0.9103], ["H", "1a", 0.2567, 0.6246, 0.5776], ["H", "1a", 0.3055, 0.8281, 0.7573], ["H", "1a", 0.3532, 0.1154, 0.5074], ["H", "1a", 0.4949, 0.3584, -0.0041], ["H", "1a", 0.5017, 0.8586, 0.9936], ["H", "1a", 0.5338, 0.8307, 0.5372], ["H", "1a", 0.5746, 0.6149, 0.9078], ["H", "1a", 0.5709, 0.006, 0.699], ["H", "1a", 0.6212, 0.4594, 0.1078], ["H", "1a", 0.6573, -0.0268, 0.4396], ["H", "1a", 0.683, 0.9852, 0.8264], ["H", "1a", 0.8316, 0.1417, 0.6916], ["H", "1a", 0.8227, 1.0017, 0.0323], ["H", "1a", 0.8981, 0.6084, 0.066], ["H", "1a", 0.8985, 0.7606, 0.1923], ["H", "1a", 0.9063, 0.2624, 0.3065], ["H", "1a", 0.9479, 0.5805, 0.45], ["O", "1a", 0.1253, 0.8707, 0.3947], ["O", "1a", 0.5509, 0.6781, 0.3031], ["O", "1a", 0.9523, 0.1159, 0.8947], ["N", "1a", 0.2369, 0.6502, 0.0888], ["N", "1a", 0.2952, 0.0805, 0.2673], ["N", "1a", 0.4872, 0.1068, 0.208], ["N", "1a", 0.606, 0.9138, 0.7705], ["S", "1a", 0.3617, 0.869, 0.358], ["F", "1a", 0.3875, 0.4267, 0.7689], ["F", "1a", 0.7028, 0.3372, 0.4993]], "relaxed_in": "r²SCAN+rVV10", "starting_structure": "a measured one from the Crystallography Open Database"}, "values": {"band_gap_eV": 4.22, "gap_type": "indirect", "valence_top_at": "zone-boundary point k = (0, 0.5, 0)", "conduction_bottom_at": "zone-boundary point k = (0.5, 0.5, 0)", "least_direct_gap_eV": 4.32, "least_direct_gap_at": "zone-boundary point k = (0, 0.5, −0.5)", "band_gap_with_spin_orbit_eV": 4.22}, "ground_state": {"method": "r²SCAN+rVV10", "program": "dft", "energy_above_hull_meV_per_atom": 305, "band_gap_eV": 3.18, "magnetic_order": "none"}, "notes_on_the_results": {"notes": ["Spin–orbit coupling doesn't change the gap in r²SCAN on this structure, and so is taken not to change HSE06's.", "The remaining notes are on the crystal's structure and ground state.", "Its volume ends 6% smaller than in the measured structure from which it began. The calculation leaves out thermal and zero-point expansion."]}, "run_times": {"this_property": ["HSE06 single point with band energies (47 atoms, 18 k-points, bands at 6 k-points): 34 s on 16 vCPUs (AMD EPYC).", "r²SCAN single point, 2 runs (47 atoms): 11 s (24 k-points) and 21 s (120 k-points) on 16 vCPUs (AMD EPYC).", "r²SCAN single point with band energies, 3 runs (47 atoms, 24 k-points): from 13 s (bands at 15 k-points) to 40 s (bands at 113 k-points) on 16 vCPUs (AMD EPYC), summing to 75 s.", "r²SCAN+SOC single point with band energies (47 atoms, 24 k-points, with a search for the band edges over many further k-points): 81 s on 16 vCPUs (AMD EPYC).", "Together these used 59 vCPU-minutes.", "Of these, the runs added for a study of the band edges with spin–orbit coupling (methods run: r²SCAN, r²SCAN+SOC) used 50 vCPU-minutes.", "A calculation may also rest on runs that weren't added for it."]}}